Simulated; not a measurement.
{"formula": "Cu2SiTe2Se", "space_group": "Cmc2_1", "property": "electric field gradients and quadrupole couplings", "method": {"name": "r²SCAN", "program": "dft", "known_error": "In our tests on 74 crystals, 83 quadrupole couplings of various elements lay typically 10% from the measured ones, and within 25% four times in five, though small ones can be far off."}, "notes": ["The gradients are for atoms at rest. Vzz is the tensor's principal value of largest size. A coupling is the size of eQVzz/h, for the isotope's tabulated quadrupole moment Q (Stone, IAEA, INDC(NDS)-0833, 2021).", "Spin–orbit coupling is left out, which can move the gradients at and beside Te. In our tests it moved some heavy elements' by next to nothing, and Bi's in Bi₂Se₃ by over half.", "The remaining notes are on the crystal's structure and ground state.", "r²SCAN puts Cu's and Ag's filled d levels too high, so such a compound's gap is typically 0.6 to 1.1 eV too narrow, and can close."], "structure": {"cell": {"a": 12.328, "b": 7.022, "c": 6.695}, "sites": [["Cu", "8b", 0.1559, 0.1746, 0], ["Si", "4a", 0, 0.3454, 0.4967], ["Te", "8b", 0.1651, 0.1727, 0.3803], ["Se", "4a", 0, 0.34, 0.8654]], "relaxed_in": "r²SCAN", "starting_structure": "a calculated one from the Alexandria database"}, "values": {"sites": {"Cu": {"Vzz_1e21_V_per_m2": 1.8, "asymmetry": 0.3, "Vzz_axis": "towards a neighbouring Se", "isotope": "63Cu", "quadrupole_coupling_size_MHz": 9.59, "highest_NQR_line_MHz": 4.86}, "Si": {"Vzz_1e21_V_per_m2": -3.21, "asymmetry": 0.76}, "Te": {"Vzz_1e21_V_per_m2": 45.1, "asymmetry": 0.05}, "Se": {"Vzz_1e21_V_per_m2": -26.0, "asymmetry": 0.75}}}, "ground_state": {"method": "r²SCAN", "program": "dft", "energy_above_hull_meV_per_atom": 65, "magnetic_order": "none"}, "notes_on_the_results": {"notes": ["By Löwdin's projections, Cu's d orbitals hold 9.83 electrons, and dxy + dx²−y² − (dxz + dyz)/2 − dz² is +0.02, with z along the axis of Vzz. These counts move charge from anions to cations, so they compare only between sites with like neighbours, and to about 0.03 electron. A positive imbalance makes Vzz more positive, but uneven p orbitals, which aren't counted, often outweigh it."]}, "run_times": {"this_property": ["r²SCAN single point with electric field gradients (12 atoms, 128 k-points): 30 s on 4 vCPUs (AMD EPYC).", "r²SCAN single point (12 atoms, 128 k-points): 41 s on 4 vCPUs (AMD EPYC).", "Together these used 4.7 vCPU-minutes."]}}